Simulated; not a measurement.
{"material": "Li4Sr3Sb4", "space_group": "Immm (71)", "method": "Plane-wave PAW DFT in our DFT code, on a perfect, fully ordered crystal, which may really be disordered, or stable only at another pressure or temperature. The main method, r²SCAN, relaxed it at 0 K within its space group, and searched its primitive cell for a lower electronic or magnetic state. Its Fermi surface is in r²SCAN, PBEsol, LAK (the meta-GGA of Lebeda, Aschebrock and Kümmel), HSE06 and r²SCAN with spin–orbit coupling, all from that structure and any moments, with no further search. Spin–orbit coupling is left out unless it's named. The interpolated bands were cut into sheets at a row of energies, for a thermal mean at 295 K, and Chambers's formula was summed over the electrons' semiclassical orbits on them, without magnetic breakdown. Except in any section on phonons, the scattering isn't calculated. Every state is assumed to have either the same mean free path λ or the same relaxation time, whose size then cancels from the weak-field Hall coefficient. The Hall tensors for assumed scattering in r²SCAN, PBEsol, LAK, HSE06 and r²SCAN with spin–orbit coupling, at 295 and 0 K, and any bands' parts of them, come instead from further runs, in which our own code summed the weak-field limit of Chambers's formula over the sheets' triangles, with no orbits. Those sheets were cut at the usual accuracy.", "definitions": "The Hall tensor R is that of E = (R B) × J, and is negative for electrons. Its mean is a third of its trace. The Hall density is 1/|eR|, from that mean, and counts the carriers only for a single round pocket. ρλ is the resistivity times an equal path, and its mean is that of the mean conductivity. The Hall mobility is the size of the mean R over the mean resistivity, so in an anisotropic metal it mixes directions. It's left out where the anisotropy is extreme, or puts it above the mobility for every choice of axes. The ballistic conductance is per area of the named plane. x lies along a, y in the plane of a and b, and z at right angles to both.", "tests": "Our tests, as shares of a Hall tensor's largest component (or of 0.5e-10 m³/C, if that is more), for assumed scattering: in the main method, finer meshes and sheets moved about 4,000 metals' tensors at 0 K by a median 0.3%, about one in 100 by over 10%, and the worst by 56%. Our own sum over the triangles stands in for the orbits where the usual sheets failed, where ρλ differs over tenfold between directions, or where the tensors at 0 and 295 K lie very far apart. In PBEsol, VASP with BoltzTraP2 repeated 131 cells of up to 8 atoms within a median 2.5% for equal paths and 5% for equal times, though a tenth were over about 20% off, and the worst 73%. The finer settings moved the mean transverse magnetoresistance at 100 T nm by a median 0.3% of itself and up to 20%, where it's over 0.001%. HSE06's k-mesh is twice as coarse as the others', and neither it nor the phonons' meshes were tested.", "lab_check": "Our Hall coefficients missed their lab check, which was fixed beforehand for equal paths. In 15 nonmagnetic compounds at room temperature, two of them silicides and none an aluminide, the main method's differed from the measured ones by a median 59%, with one sign wrong, and 5 of 14 elements' signs were wrong too. For equal times the compounds' differed by 57%, with no sign wrong. With the phonons' own scattering they differed by 39%, with no sign wrong, in the 14 that gave a value. Most of the measurements are of films or were read off figures, and three doubtful ones were left out. Other studies of three of our worst misses, which we looked for only afterwards, differ from those used by up to tenfold and lie nearer to ours, so these figures may overstate our errors up to twofold.", "doubts": ["Dispersion may matter to its structure, and was left out, so any weakly bound layers or chains may lie too far apart.", "Some of these results are doubtful; see the notes after them."], "with_the_phonons'_scattering": "Its phonons weren't calculated, so its stability is unchecked too.", "Hall_coefficient_at_295_K_for_assumed_scattering_1e-10_m3_C": {"r²SCAN": {"equal_mean_free_paths": {"field along a": 77.8, "field along b": 217.0, "field along c": -22.7, "mean": 90.8}, "equal_relaxation_times": {"field along a": 66.3, "field along b": 188.0, "field along c": 42.7, "mean": 99.1}}, "PBEsol": {"equal_mean_free_paths": {"field along a": 46.4, "field along b": 127.0, "field along c": 23.0, "mean": 65.4}, "equal_relaxation_times": {"field along a": 32.9, "field along b": 91.7, "field along c": 14.2, "mean": 46.3}}, "LAK": {"equal_mean_free_paths": {"field along a": 104.0, "field along b": 266.0, "field along c": -54.8, "mean": 105.0}, "equal_relaxation_times": {"field along a": 146.0, "field along b": 320.0, "field along c": 90.5, "mean": 185.0}}, "HSE06": {"equal_mean_free_paths": {"field along a": -90.8, "field along b": 267.0, "field along c": -70.0, "mean": 35.4}, "equal_relaxation_times": {"field along a": 116.0, "field along b": 448.0, "field along c": 201.0, "mean": 255.0}}, "r²SCAN with spin–orbit coupling": {"equal_mean_free_paths": {"field along a": 70.9, "field along b": 268.0, "field along c": 7.54, "mean": 115.0}, "equal_relaxation_times": {"field along a": 48.4, "field along b": 232.0, "field along c": 28.3, "mean": 103.0}}}, "its_mean_for_equal_paths": {"sign": "All 5 methods with a value have it positive, though they share that assumption.", "range_across_methods_1e-10_m3_C": 79.6, "as_percent_of_their_mean_size": 97.0}, "from_that_mean": {"r²SCAN": {"sign": "as of holes", "Hall_density_1e22_per_cm3": 0.0687, "Hall_density_per_atom": 0.018, "Hall_mobility_for_each_nm_of_path_cm2_V_s": 5.07}, "PBEsol": {"sign": "as of holes", "Hall_density_1e22_per_cm3": 0.0954, "Hall_density_per_atom": 0.025, "Hall_mobility_for_each_nm_of_path_cm2_V_s": 7.44}, "LAK": {"sign": "as of holes", "Hall_density_1e22_per_cm3": 0.0594, "Hall_density_per_atom": 0.0156, "Hall_mobility_for_each_nm_of_path_cm2_V_s": 4.35}, "HSE06": {"sign": "as of holes", "Hall_density_1e22_per_cm3": 0.176, "Hall_density_per_atom": 0.0462, "Hall_mobility_for_each_nm_of_path_cm2_V_s": 0.963}, "r²SCAN with spin–orbit coupling": {"sign": "as of holes", "Hall_density_1e22_per_cm3": 0.0541, "Hall_density_per_atom": 0.0142, "Hall_mobility_for_each_nm_of_path_cm2_V_s": 8.41}}, "by_band_in_r²SCAN_for_equal_paths": {"about": "The bands near the Fermi level, upwards in energy, but for those with next to no part. Two that a screw axis sticks together on a face of the zone count as one.", "bands": [{"percent_of_the_conductivity": 0.0, "part_of_the_mean_Hall_coefficient_1e-10_m3_C": 0.018}, {"percent_of_the_conductivity": 0.4, "part_of_the_mean_Hall_coefficient_1e-10_m3_C": 8.33}, {"percent_of_the_conductivity": 46.0, "part_of_the_mean_Hall_coefficient_1e-10_m3_C": 156.0}, {"percent_of_the_conductivity": 53.6, "part_of_the_mean_Hall_coefficient_1e-10_m3_C": -73.7}]}, "magnetoresistance": {"about": "The rise of the resistivity in a field, in % and to no finer than 0.001, for equal paths. It depends only on the field times the path. A mean is over fields and currents along x, y and z. These values have no lab check.", "transverse_mean": {"r²SCAN": {"100 T nm": 2.3, "1000 T nm": 100.0}, "PBEsol": {"100 T nm": 4.6, "1000 T nm": 130.0}, "LAK": {"100 T nm": 2.3, "1000 T nm": 120.0}, "HSE06": {"100 T nm": 3.4, "1000 T nm": 180.0}, "r²SCAN with spin–orbit coupling": {"100 T nm": 2.6, "1000 T nm": 120.0}}, "longitudinal_mean": {"r²SCAN": {"100 T nm": 0.37, "1000 T nm": 3.3}, "PBEsol": {"100 T nm": 1.2, "1000 T nm": 12.0}, "LAK": {"100 T nm": 0.29, "1000 T nm": 2.1}, "HSE06": {"100 T nm": 0.42, "1000 T nm": 2.5}, "r²SCAN with spin–orbit coupling": {"100 T nm": 0.47, "1000 T nm": 5.9}}, "in_r²SCAN_at_100_T_nm": {"field along x": {"current along x": 0.22, "current along y": 0.73, "current along z": 3.1}, "field along y": {"current along x": 0.38, "current along y": 0.057, "current along z": 2.0}, "field along z": {"current along x": 3.9, "current along y": 3.6, "current along z": 0.83}}}, "Fermi_surface": {"r²SCAN": {"rho_lambda_1e-16_ohm_m2": {"along a": 216.0, "along b": 89.2, "along c": 1080.0, "mean": 179.0}, "mean_speed_1e5_m_s": 3.67, "ballistic_conductance_1e15_S_m2": {"(001)": 0.0143, "(100)": 0.0352, "(010)": 0.0644, "(110)": 0.0472, "(101)": 0.0341, "(011)": 0.0585, "(111)": 0.0459}}, "PBEsol": {"rho_lambda_1e-16_ohm_m2": {"along a": 88.3, "along b": 50.2, "along c": 345.0, "mean": 87.9}, "mean_speed_1e5_m_s": 3.93, "ballistic_conductance_1e15_S_m2": {"(001)": 0.0344, "(100)": 0.0791, "(010)": 0.119, "(110)": 0.0983, "(101)": 0.0772, "(011)": 0.109, "(111)": 0.0959}}, "LAK": {"rho_lambda_1e-16_ohm_m2": {"along a": 286.0, "along b": 121.0, "along c": 1590.0, "mean": 242.0}, "mean_speed_1e5_m_s": 3.45, "ballistic_conductance_1e15_S_m2": {"(001)": 0.0101, "(100)": 0.0267, "(010)": 0.0478, "(110)": 0.035, "(101)": 0.0257, "(011)": 0.0434, "(111)": 0.034}}, "HSE06": {"rho_lambda_1e-16_ohm_m2": {"along a": 449.0, "along b": 187.0, "along c": 1680.0, "mean": 368.0}, "mean_speed_1e5_m_s": 3.32, "ballistic_conductance_1e15_S_m2": {"(001)": 0.00844, "(100)": 0.0173, "(010)": 0.031, "(110)": 0.0227, "(101)": 0.0167, "(011)": 0.0283, "(111)": 0.0221}}, "r²SCAN with spin–orbit coupling": {"rho_lambda_1e-16_ohm_m2": {"along a": 155.0, "along b": 73.3, "along c": 556.0, "mean": 137.0}, "mean_speed_1e5_m_s": 3.51, "ballistic_conductance_1e15_S_m2": {"(001)": 0.0214, "(100)": 0.0484, "(010)": 0.0798, "(110)": 0.0613, "(101)": 0.0468, "(011)": 0.0732, "(111)": 0.0597}}}, "at_0_K": {"Hall_coefficient_1e-10_m3_C": {"r²SCAN": {"equal_mean_free_paths": {"field along a": 95.7, "field along b": 187.0, "field along c": -45.2, "mean": 79.3}, "equal_relaxation_times": {"field along a": 73.0, "field along b": 188.0, "field along c": 51.0, "mean": 104.0}}, "PBEsol": {"equal_mean_free_paths": {"field along a": 58.5, "field along b": 127.0, "field along c": 24.8, "mean": 70.1}, "equal_relaxation_times": {"field along a": 44.6, "field along b": 93.1, "field along c": 16.4, "mean": 51.3}}, "LAK": {"equal_mean_free_paths": {"field along a": 130.0, "field along b": 280.0, "field along c": -91.6, "mean": 106.0}, "equal_relaxation_times": {"field along a": 146.0, "field along b": 330.0, "field along c": 104.0, "mean": 194.0}}, "HSE06": {"equal_mean_free_paths": {"field along a": -343.0, "field along b": 105.0, "field along c": -207.0, "mean": -148.0}, "equal_relaxation_times": {"field along a": -2.71, "field along b": 406.0, "field along c": 262.0, "mean": 222.0}}, "r²SCAN with spin–orbit coupling": {"equal_mean_free_paths": {"field along a": 90.2, "field along b": 278.0, "field along c": 10.1, "mean": 126.0}, "equal_relaxation_times": {"field along a": 62.8, "field along b": 248.0, "field along c": 35.4, "mean": 115.0}}}, "largest_change_of_a_component_with_finer_meshes_and_sheets_in_r²SCAN": {"equal_mean_free_paths": {"1e-10_m3_C": 0.5, "percent_of_the_largest_component": 0.3}, "equal_relaxation_times": {"1e-10_m3_C": 0.48, "percent_of_the_largest_component": 0.3}}}, "copper_calculated_likewise": {"Hall_coefficient_at_295_K_1e-10_m3_C": {"with_the_phonons'_scattering": {"r²SCAN": -0.399, "PBEsol": -0.389, "RPBE": -0.477}, "equal_mean_free_paths": {"r²SCAN": -0.357, "PBEsol": -0.358, "LAK": -0.35, "HSE06": -0.375}, "equal_relaxation_times": {"r²SCAN": -0.452, "PBEsol": -0.453, "LAK": -0.444, "HSE06": -0.472}}, "transverse_magnetoresistance_at_100_T_nm_percent": {"r²SCAN": 0.027, "PBEsol": 0.027, "LAK": 0.027, "HSE06": 0.028}}, "structure_in_r²SCAN": {"conventional_cell": {"lengths_A": [4.8247, 7.5214, 15.8772], "angles_deg": [90.0, 90.0, 90.0]}, "primitive_vectors_A": [[-2.4123, 3.7607, 7.9386], [2.4123, -3.7607, 7.9386], [2.4123, 3.7607, -7.9386]], "fractional_sites": [["Li", 0.6304, 0.3239, 0.3065], ["Li", 0.0174, 0.3239, 0.6935], ["Li", 0.9826, 0.6761, 0.3065], ["Li", 0.3696, 0.6761, 0.6935], ["Sr", 0.0, 0.0, 0.0], ["Sr", 0.3695, 0.8695, 0.5], ["Sr", 0.6305, 0.1305, 0.5], ["Sb", 0.69, 0.5, 0.19], ["Sb", 0.31, 0.5, 0.81], ["Sb", 0.2135, 0.2135, 0.0], ["Sb", 0.7865, 0.7865, 0.0]]}, "notes_on_the_results": {"doubts": ["In r²SCAN, LAK and HSE06 its Fermi surface is small, so a slight shift of its bands or slight doping could change these values greatly.", "For a field along at least one axis, the Hall coefficient's sign depends on the scattering.", "In r²SCAN its ρλ differs 12-fold between directions, so a polycrystal's Hall coefficient can lie far from this mean."]}, "run_times": ["r²SCAN relaxation of the crystal, with a search for lower electronic states, in our DFT code (11 atoms): 681 s on 32 vCPUs (AMD EPYC).", "r²SCAN Fermi sheets at 295 K, with their orbits in a magnetic field, in our DFT code (11 atoms): 108 s on 16 vCPUs (AMD EPYC 9755).", "r²SCAN Fermi sheets at 0 K, with their orbits in a magnetic field, in our DFT code, 2 runs (11 atoms): 70 to 183 s each on 16 vCPUs (Intel Xeon).", "PBEsol Fermi sheets at 295 K, with their orbits in a magnetic field, in our DFT code (11 atoms): 163 s on 16 vCPUs (AMD EPYC).", "PBEsol Fermi sheets at 0 K, with their orbits in a magnetic field, in our DFT code (11 atoms): 113 s on 16 vCPUs (Intel Xeon).", "LAK Fermi sheets at 295 K, with their orbits in a magnetic field, in our DFT code (11 atoms): 162 s on 16 vCPUs (Intel Xeon).", "LAK Fermi sheets at 0 K, with their orbits in a magnetic field, in our DFT code (11 atoms): 183 s on 16 vCPUs (Intel Xeon).", "HSE06 Fermi sheets at 295 K, with their orbits in a magnetic field, in our DFT code (11 atoms): 126 s on 16 vCPUs (AMD EPYC).", "HSE06 Fermi sheets at 0 K, with their orbits in a magnetic field, in our DFT code (11 atoms): 198 s on 16 vCPUs (AMD EPYC 9755).", "r²SCAN with spin–orbit coupling Fermi sheets at 295 K, with their orbits in a magnetic field, in our DFT code (11 atoms): 634 s on 16 vCPUs (Intel Xeon).", "r²SCAN with spin–orbit coupling Fermi sheets at 0 K, with their orbits in a magnetic field, in our DFT code (11 atoms): 286 s on 16 vCPUs (Intel Xeon).", "r²SCAN Fermi sheets at 295 K, for the sum over their triangles, in our DFT code (11 atoms): 197 s on 16 vCPUs (Intel Xeon).", "PBEsol Fermi sheets at 295 K, for the sum over their triangles, in our DFT code (11 atoms): 374 s on 16 vCPUs (Intel Xeon).", "LAK Fermi sheets at 295 K, for the sum over their triangles, in our DFT code (11 atoms): 215 s on 16 vCPUs (AMD EPYC).", "HSE06 Fermi sheets at 295 K, for the sum over their triangles, in our DFT code (11 atoms): 700 s on 16 vCPUs (Intel Xeon).", "r²SCAN with spin–orbit coupling Fermi sheets at 295 K, for the sum over their triangles, in our DFT code, in which at least one calculation stopped for want of memory (11 atoms): 259 s on 16 vCPUs (AMD EPYC).", "r²SCAN with spin–orbit coupling Fermi sheets at 295 K, for the sum over their triangles, in our DFT code (11 atoms): 626 s on 32 vCPUs (Intel Xeon).", "r²SCAN Fermi sheets at 0 K, for the sum over their triangles, in our DFT code (11 atoms): 109 s on 16 vCPUs (AMD EPYC)."]}